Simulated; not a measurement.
{"formula": "KPbCrCl6", "space_group": "P312", "property": "Bader charges", "method": {"name": "r²SCAN+U+rVV10 (U = 1 eV on Cr), with Bader's analysis of the density", "program": "our DFT code", "known_error": "In our tests on over 100 crystals, our DFT code's and VASP's mean charges of an element differed by 0.01 e in the median, and by about 0.3 e at most, in perchlorates, where our DFT code's match a calculation with all the electrons."}, "notes": ["A Bader charge is not an oxidation state: in a salt it's usually smaller, and in an alloy it also counts how the atoms share the space.", "Our own script averages the atoms' charges, and gives any maximum of the density on a bond between two like atoms of a non-metal or metalloid to those atoms.", "The values leave out spin–orbit coupling.", "The remaining notes are on the crystal's structure and ground state.", "In our tests on five chlorides and bromides, the gap in r²SCAN with a U was up to 1.5 eV too narrow.", "r²SCAN+U+rVV10 can choose the wrong magnetic order, or give one to a crystal that really has none."], "structure": {"cell": {"a": 6.927, "c": 6.296}, "sites": [["K", "1a", 0, 0, 0], ["Pb", "1d", "1/3", "2/3", 0.5], ["Cr", "1f", "2/3", "1/3", 0.5], ["Cl", "6l", 0.3922, 0.0551, 0.7215]], "relaxed_in": "r²SCAN+U+rVV10 (U = 1 eV on Cr)", "starting_structure": "a calculated one from the Alexandria database"}, "values": {"mean_charges_e": {"K": 0.88, "Pb": 1.34, "Cr": 1.68, "Cl": -0.65}, "mean_basin_volumes_Å3": {"K": 21.8, "Pb": 24.7, "Cr": 9.2, "Cl": 32.7}}, "ground_state": {"method": "r²SCAN+U+rVV10", "program": "our DFT code", "energy_above_hull_meV_per_atom": 58, "magnetic_order": "antiferromagnetic"}, "notes_on_the_results": {"notes": ["The basins leave out 4% of the cell, where the density is under 0.001 electrons per bohr³."]}, "run_times": {"this_property": ["Our DFT code, r²SCAN+U+rVV10 single point with Bader charges (18 atoms, 96 k-points, spin-polarised): 39 s on 16 vCPUs (AMD EPYC)."]}}